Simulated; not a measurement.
{"formula": "Ca7Cu17O24", "space_group": "Pmm2", "property": "electric field gradients and quadrupole couplings", "method": {"name": "r²SCAN+U (U = 3 eV on Cu)", "program": "dft", "known_error": "In our tests on 74 crystals, none a known magnet or with a U, 83 quadrupole couplings lay typically 10% from the measured ones, but small ones can be far off, and in four salts with nearly degenerate d orbitals Fe's Mössbauer splittings were mostly 1.6 to 3 times too large."}, "notes": ["The gradients are for atoms at rest. Vzz is the tensor's principal value of largest size. A coupling is the size of eQVzz/h, for the isotope's tabulated quadrupole moment Q (Stone, IAEA, INDC(NDS)-0833, 2021). A site's number counts its element's sites in the structure's order.", "The remaining notes are on the crystal's structure and ground state.", "In our tests on ten oxides and oxychlorides of divalent Cu, the gap in r²SCAN with a U missed measured ones by 0.4 eV on average, and was from 1.0 too narrow to 0.4 too wide.", "r²SCAN+U can choose the wrong magnetic order, or give one to a crystal that really has none."], "caution": "Some of these results are doubtful; see the notes after them.", "structure": {"cell": {"a": 9.999, "b": 16.209, "c": 3.486}, "sites": [["Ca", "1a", 0, 0, 0], ["Ca", "2g", 0, 0.2528, 0.0211], ["Ca", "2h", 0.5, 0.1273, 0.2859], ["Ca", "2h", 0.5, 0.3764, 0.3195], ["Cu", "1b", 0, 0.5, 0.1042], ["Cu", "2e", 0.3334, 0, 0.7949], ["Cu", "2f", 0.3259, 0.5, 0.8331], ["Cu", "4i", 0.1587, 0.3798, 0.5176], ["Cu", "4i", 0.1655, 0.1262, 0.5004], ["Cu", "4i", 0.3295, 0.2525, 0.7997], ["O", "1c", 0.5, 0, 0.0491], ["O", "1d", 0.5, 0.5, 0.0452], ["O", "2e", 0.1684, 0, 0.526], ["O", "2f", 0.1501, 0.5, 0.628], ["O", "2g", 0, 0.1253, 0.2419], ["O", "2g", 0, 0.3855, 0.2045], ["O", "2h", 0.5, 0.2535, 0.0345], ["O", "4i", 0.1629, 0.2532, 0.5323], ["O", "4i", 0.326, 0.3766, 0.7861], ["O", "4i", 0.3315, 0.1268, 0.7639]], "relaxed_in": "r²SCAN+U (U = 3 eV on Cu)", "starting_structure": "a calculated one from the Materials Project"}, "values": {"sites": {"Ca1": {"Vzz_1e21_V_per_m2": -2.95, "asymmetry": 0.61, "isotope": "43Ca", "quadrupole_coupling_size_MHz": 2.91, "highest_NQR_line_MHz": 0.6}, "Ca2": {"Vzz_1e21_V_per_m2": -2.61, "asymmetry": 0.52, "isotope": "43Ca", "quadrupole_coupling_size_MHz": 2.58, "highest_NQR_line_MHz": 0.536}, "Ca3": {"Vzz_1e21_V_per_m2": -2.54, "asymmetry": 0.69, "isotope": "43Ca", "quadrupole_coupling_size_MHz": 2.5, "highest_NQR_line_MHz": 0.509}, "Ca4": {"Vzz_1e21_V_per_m2": -2.29, "asymmetry": 0.79, "isotope": "43Ca", "quadrupole_coupling_size_MHz": 2.26, "highest_NQR_line_MHz": 0.451}, "Cu1": {"Vzz_1e21_V_per_m2": 16.1, "asymmetry": 0.01, "Vzz_axis": "along b (towards a neighbouring O)", "isotope": "63Cu", "quadrupole_coupling_size_MHz": 85.7, "highest_NQR_line_MHz": 42.8}, "Cu2": {"Vzz_1e21_V_per_m2": -6.87, "asymmetry": 0.77, "Vzz_axis": "at 90° to its shortest bond (to O)", "isotope": "63Cu", "quadrupole_coupling_size_MHz": 36.5, "highest_NQR_line_MHz": 20.0}, "Cu3": {"Vzz_1e21_V_per_m2": -5.0, "asymmetry": 0.82, "Vzz_axis": "at 88° to its shortest bond (to O)", "isotope": "63Cu", "quadrupole_coupling_size_MHz": 26.6, "highest_NQR_line_MHz": 14.7}, "Cu4": {"Vzz_1e21_V_per_m2": -8.1, "asymmetry": 0.31, "isotope": "63Cu", "quadrupole_coupling_size_MHz": 43.1, "highest_NQR_line_MHz": 21.9}, "Cu5": {"Vzz_1e21_V_per_m2": -6.63, "asymmetry": 0.76, "Vzz_axis": "at 85° to its shortest bond (to O)", "isotope": "63Cu", "quadrupole_coupling_size_MHz": 35.3, "highest_NQR_line_MHz": 19.3}, "Cu6": {"Vzz_1e21_V_per_m2": -6.34, "asymmetry": 0.73, "Vzz_axis": "at 89° to its shortest bond (to O)", "isotope": "63Cu", "quadrupole_coupling_size_MHz": 33.7, "highest_NQR_line_MHz": 18.3}, "O1": {"Vzz_1e21_V_per_m2": -8.75, "asymmetry": 0.84, "isotope": "17O", "quadrupole_coupling_size_MHz": 5.42, "highest_NQR_line_MHz": 1.47}, "O2": {"Vzz_1e21_V_per_m2": 8.72, "asymmetry": 0.97, "isotope": "17O", "quadrupole_coupling_size_MHz": 5.4, "highest_NQR_line_MHz": 1.43}, "O3": {"Vzz_1e21_V_per_m2": -7.15, "asymmetry": 0.98, "isotope": "17O", "quadrupole_coupling_size_MHz": 4.43, "highest_NQR_line_MHz": 1.18}, "O4": {"Vzz_1e21_V_per_m2": -4.22, "asymmetry": 0.88, "isotope": "17O", "quadrupole_coupling_size_MHz": 2.61, "highest_NQR_line_MHz": 0.705}, "O5": {"Vzz_1e21_V_per_m2": -9.02, "asymmetry": 0.68, "isotope": "17O", "quadrupole_coupling_size_MHz": 5.58, "highest_NQR_line_MHz": 1.56}, "O6": {"Vzz_1e21_V_per_m2": -4.96, "asymmetry": 0.19, "isotope": "17O", "quadrupole_coupling_size_MHz": 3.07, "highest_NQR_line_MHz": 0.914}, "O7": {"Vzz_1e21_V_per_m2": -8.77, "asymmetry": 0.96, "isotope": "17O", "quadrupole_coupling_size_MHz": 5.43, "highest_NQR_line_MHz": 1.45}, "O8": {"Vzz_1e21_V_per_m2": -6.91, "asymmetry": 0.95, "isotope": "17O", "quadrupole_coupling_size_MHz": 4.28, "highest_NQR_line_MHz": 1.14}, "O9": {"Vzz_1e21_V_per_m2": 7.2, "asymmetry": 0.96, "isotope": "17O", "quadrupole_coupling_size_MHz": 4.46, "highest_NQR_line_MHz": 1.19}, "O10": {"Vzz_1e21_V_per_m2": -6.99, "asymmetry": 0.94, "isotope": "17O", "quadrupole_coupling_size_MHz": 4.33, "highest_NQR_line_MHz": 1.15}}}, "ground_state": {"method": "r²SCAN+U", "program": "dft", "energy_above_hull_meV_per_atom": 39, "magnetic_order": "antiferromagnetic"}, "notes_on_the_results": {"notes": ["By Löwdin's projections, Cu1's d orbitals hold 9.27 electrons, and dxy + dx²−y² − (dxz + dyz)/2 − dz² is +0.69, with z along the axis of Vzz; Cu2's d orbitals hold 9.33 electrons, and dxy + dx²−y² − (dxz + dyz)/2 − dz² is −0.56, with z along the axis of Vzz; Cu4's d orbitals hold 9.33 electrons, and dxy + dx²−y² − (dxz + dyz)/2 − dz² is −0.57, with z along the axis of Vzz. These counts move charge from anions to cations, so they compare only between sites with like neighbours, and to about 0.03 electron. A positive imbalance makes Vzz more positive, but uneven p orbitals, which aren't counted, often outweigh it.", "The gradients are those of the magnetic state, whose order, uneven filling of the orbitals or slight distortion can give a site a gradient or an asymmetry that the structure's symmetry forbids. Where it makes a site's atoms differ, the largest is given. Vzz runs from −4.96 to −4.68 at O6. An NQR line leaves out the hyperfine field of that order, which would split it.", "Where the asymmetry is near 1, Vzz's sign and axis say little.", "The remaining notes are on the crystal's structure and ground state.", "The electrons with a U may settle in several states, and this is the lowest that a search found in this cell."]}, "run_times": {"this_property": ["r²SCAN+U single point with electric field gradients (96 atoms, 45 k-points, spin-polarised): 23 min on 16 vCPUs (AMD EPYC).", "r²SCAN+U single point (96 atoms, 45 k-points, spin-polarised): 7.0 min on 32 vCPUs (AMD EPYC).", "Together these used 9.9 vCPU-hours."]}}